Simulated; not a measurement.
{"formula": "C15H22O2", "space_group": "C2", "property": "relaxed structure and formation energy", "method": {"name": "r²SCAN+rVV10", "program": "dft", "known_error": "On molecular and organic crystals with hydrogen in our tests, none with a Hubbard U, it put 14 formation energies 0.1 eV per atom below their measured enthalpies, and made volumes 5% too small, on average. Its competing phases and elements may have used any of our builds. Put on one zero, their energies agreed within 0.13 meV per atom in nine of ten, but about one magnetic run in fifty ended in another state."}, "notes": ["The hull is built from a list of measured and predicted phases of these elements, in the same method. Most of those were relaxed by a learned potential and then loosely by DFT, which in a few left the potential's cell as it was.", "The formation energy leaves out zero-point energy, which matters with so much hydrogen.", "The cohesive energy is relative to free atoms, and not to free molecules.", "An organic compound can lie far above the hull and still keep, since its bonds change only over high barriers.", "The groups are judged by their atoms' distances, and leave out bonds to metals.", "A label such as C1 counts that element's sites, in the structure's order.", "The formation energy is relative to graphite, H₂ molecules and O₂ molecules.", "Our list of phases has no other structure of this formula, so none was compared.", "In a crystal of molecules, the gap in r²SCAN+rVV10 was typically 35 to 45% narrower than by G₀W₀ in our tests."], "structure": {"cell": {"a": 18.159, "b": 9.174, "c": 7.635, "beta": 98.97}, "sites": [["C", "4c", 0.018, 0, 0.2308], ["C", "4c", 0.034, 0.7507, 0.7257], ["C", "4c", 0.0373, 0.9133, 0.7297], ["C", "4c", 0.0718, 0.4409, 0.1721], ["C", "4c", 0.0896, 0.9514, 0.1862], ["C", "4c", 0.1085, 0.9785, 0.6934], ["C", "4c", 0.1104, 0.3965, 0.4957], ["C", "4c", 0.1241, 0.4547, 0.3415], ["C", "4c", 0.1436, 0.0724, 0.1605], ["C", "4c", 0.1626, 0.4037, 0.661], ["C", "4c", 0.1945, 0.5366, 0.3335], ["C", "4c", 0.2243, 0.0265, 0.1599], ["C", "4c", 0.2302, 0.5942, 0.5133], ["C", "4c", 0.2334, 0.6512, 0.911], ["C", "4c", 0.238, 0.4757, 0.6558], ["H", "4c", 0.0095, 0.1173, 0.2322], ["H", "4c", 0.0211, 0.7105, 0.3296], ["H", "4c", 0.0209, 0.3821, 0.187], ["H", "4c", 0.0461, 0.7097, 0.8619], ["H", "4c", 0.0572, 0.5499, 0.12], ["H", "4c", 0.0757, 0.7059, 0.6523], ["H", "4c", 0.059, 0.3375, 0.5019], ["H", "4c", 0.0994, 0.3873, 0.0717], ["H", "4c", 0.1085, 0.0973, 0.6963], ["H", "4c", 0.1211, 0.9403, 0.5653], ["H", "4c", 0.1216, 0.1232, 0.0325], ["H", "4c", 0.1539, 0.9389, 0.7939], ["H", "4c", 0.1395, 0.1585, 0.258], ["H", "4c", 0.1827, 0.6257, 0.2385], ["H", "4c", 0.1754, 0.6223, 0.9158], ["H", "4c", 0.1952, 0.6826, 0.5512], ["H", "4c", 0.2244, 0.9327, 0.0717], ["H", "4c", 0.2328, 0.4629, 0.2782], ["H", "4c", 0.2155, 0.1421, 0.4968], ["H", "4c", 0.2276, 0.8875, 0.3868], ["H", "4c", 0.2339, 0.7485, 0.8285], ["H", "4c", 0.2401, 0.1821, 0.9562], ["O", "4c", 0.1056, 0.8229, 0.166], ["O", "4c", 0.147, 0.3481, 0.7972]], "relaxed_in": "r²SCAN+rVV10", "before_relaxation": {"source": "a measured one from the Crystallography Open Database", "space_group": "C2", "cell": {"a": 18.623, "b": 9.702, "c": 7.77, "beta": 98.19}, "sites": [["C", "4c", 0.0212, 0, 0.2395], ["C", "4c", 0.033, 0.7658, 0.7404], ["C", "4c", 0.0343, 0.9197, 0.7379], ["C", "4c", 0.0703, 0.4355, 0.1844], ["C", "4c", 0.0944, 0.9572, 0.2099], ["C", "4c", 0.1053, 0.9806, 0.7089], ["C", "4c", 0.1129, 0.4012, 0.4982], ["C", "4c", 0.1233, 0.4549, 0.3463], ["C", "4c", 0.1459, 0.0735, 0.1868], ["C", "4c", 0.1652, 0.4124, 0.6569], ["C", "4c", 0.1899, 0.5373, 0.3301], ["C", "4c", 0.2248, 0.0328, 0.1795], ["C", "4c", 0.2251, 0.5951, 0.503], ["C", "4c", 0.2356, 0.6525, 0.8939], ["C", "4c", 0.2365, 0.4839, 0.6429], ["H", "4c", 0.013, 0.0944, 0.2427], ["H", "4c", 0.0151, 0.734, 0.3019], ["H", "4c", 0.0306, 0.3795, 0.2099], ["H", "4c", 0.0469, 0.7337, 0.8573], ["H", "4c", 0.0522, 0.5237, 0.1421], ["H", "4c", 0.0662, 0.7307, 0.6675], ["H", "4c", 0.0699, 0.3538, 0.5038], ["H", "4c", 0.0939, 0.3909, 0.0975], ["H", "4c", 0.1015, 0.0793, 0.7062], ["H", "4c", 0.1178, 0.9483, 0.6002], ["H", "4c", 0.1278, 0.1218, 0.0802], ["H", "4c", 0.1423, 0.9535, 0.8017], ["H", "4c", 0.1452, 0.1379, 0.282], ["H", "4c", 0.1772, 0.6128, 0.2497], ["H", "4c", 0.1873, 0.6244, 0.907], ["H", "4c", 0.1946, 0.6673, 0.5396], ["H", "4c", 0.2244, 0.9554, 0.0982], ["H", "4c", 0.2246, 0.4793, 0.2823], ["H", "4c", 0.2285, 0.1356, 0.511], ["H", "4c", 0.2319, 0.9143, 0.3987], ["H", "4c", 0.2335, 0.7294, 0.8156], ["H", "4c", 0.2387, 0.1788, 0.995], ["O", "4c", 0.113, 0.838, 0.1989], ["O", "4c", 0.152, 0.3601, 0.7921]]}}, "values": {"formation_energy_eV_per_atom": -0.188, "energy_above_hull_meV_per_atom": 124, "cohesive_energy_eV_per_atom": 4.62, "band_gap_eV": 3.23, "gap_is_direct": false, "least_direct_gap_eV": 3.26, "density_g_per_cm3": 1.24, "volume_Å3_per_atom": 8.05, "magnetic_order": "none", "covalent_groups_of_non_metals_per_formula_unit": {"C15H22O2": 1}, "dimensions_of_bonding": 0, "is_polar": true, "nearest_neighbours_Å": {"C–H": 1.09, "C–O": 1.23, "C–C": 1.35}, "neighbours": {"C1 and C7": "1 H at 1.09 Å and 2 C at 1.35 to 1.46 Å (C–C–C 124 to 126°)", "C2, C4, C6 and C14": "3 H at 1.09 to 1.10 Å and 1 C at 1.49 to 1.52 Å", "C3 and C8": "3 C at 1.35 to 1.49 Å", "C5 and C10": "1 O at 1.23 Å and 2 C at 1.46 to 1.53 Å", "C9, C11 and C13": "2 H at 1.09 to 1.10 Å (104 to 107° apart) and 2 C at 1.49 to 1.53 Å (C–C–C 112 to 116°)", "C12 and C15": "1 H at 1.09 to 1.10 Å and 3 C at 1.52 to 1.54 Å", "H1, H2, H3, H4, H5, H6, H7, H8, H9, H10, H11, H12, H13, H14, H15, H16, H17, H18, H19, H20, H21 and H22": "1 C at 1.09 to 1.10 Å", "O1 and O2": "1 C at 1.23 Å"}, "lowest_mixture_of_other_formulas": [{"formula": "CH4", "space_group": "I-43m", "share_of_atoms": 0.577, "formation_energy_eV_per_atom": -0.258, "structure_is_from": "the Materials Project"}, {"formula": "C", "share_of_atoms": 0.269}, {"formula": "H2O", "space_group": "R-3", "share_of_atoms": 0.154, "formation_energy_eV_per_atom": -1.067, "structure_is_from": "the Materials Project"}], "energy_above_that_mixture_meV_per_atom": 124}, "measured": ["Measured at an unlisted temperature: a = 18.623 Å, b = 9.702 Å, c = 7.770 Å and β = 98.19° (Zeitschrift für Kristallographie - New Crystal Structures 220, 87, 2005; COD 8101687). The relaxed volume is 9.6% smaller. In the measured cell, the relaxed fractional coordinates put every atom but H within 0.29 Å of its measured place, and every H within 0.38 Å. A measured place of H is often rough, above all where it was found with X-rays, which hardly see H and put it too near the atom that it is bonded to."], "notes_on_the_results": {"notes": ["DFT reaches this structure both by itself and after a learned potential has taken the relaxation's first steps. No distortion of lower symmetry was looked for, except any that an order of spins or orbitals brings, so the crystal may be unstable against one.", "Its volume ends 10% smaller than in the measured structure from which it began. The calculation leaves out thermal and zero-point expansion.", "The strongest bonds, judged by their lengths, form separate C₁₅H₂₂O₂ groups, and the shortest contact between those is H–H at 2.14 Å. Between atoms other than H it is C–O at 3.24 Å.", "No moments survive from a start with parallel spins.", "The band gap is indirect, from the zone-boundary point k = (0, 0, 0.5) to the zone-boundary point k = (1, 0, 0). The least direct gap lies at the zone-boundary point k = (1, 0, 0). Here k is in the reciprocal axes of the conventional cell."]}, "run_times": {"relaxation_and_ground_state": ["The learned potential PET-MAD, first guess at the structure, which DFT may not use (78 atoms): 45 s on 4 vCPUs (AMD EPYC).", "r²SCAN+rVV10 single point, 2 runs (78 atoms, 18 k-points, spin-polarised): 30 to 31 s each on 16 vCPUs (Intel Xeon).", "r²SCAN+rVV10 relaxation, 5 runs (78 atoms): from 19 s (24 k-points, 2 steps) to 2.6 min (18 k-points, 12 steps) on 16 vCPUs (Intel Xeon), summing to 4.5 min.", "r²SCAN+rVV10 single point with band energies, 2 runs (78 atoms, 24 k-points): 27 s (bands at 16 k-points) and 42 s (bands at 47 k-points) on 16 vCPUs (Intel Xeon).", "Together these used 1.8 vCPU-hours."]}}